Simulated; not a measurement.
{"formula": "Nb3Fe4B7", "space_group": "Cmcm", "property": "relaxed structure and formation energy", "method": {"name": "r²SCAN", "program": "dft", "known_error": "On magnetic metals in our tests, it missed measured formation enthalpies by 0.08 eV per atom and volumes by 2% on average. Its competing phases and elements may have used any of our builds. Put on one zero, their energies agreed within 0.13 meV per atom in nine of ten, but about one magnetic run in fifty ended in another state."}, "notes": ["A learned potential took the relaxation's first steps, and DFT finished it. No distortion of lower symmetry was looked for, except any that an order of spins or orbitals brings, so the crystal may be unstable against one.", "The hull is built from a list of measured and predicted phases of these elements, in the same method. Most of those were relaxed by a learned potential and then loosely by DFT, which in a few left the potential's cell as it was.", "In our tests the cohesive energies of 22 transition metals missed by 0.4 eV per atom on average, and a compound carries its elements' errors in proportion.", "The states at the Fermi level are averaged over about 0.1 eV.", "A label such as Nb1 counts that element's sites, in the structure's order.", "The formation energy is relative to bcc Nb, ferromagnetic bcc Fe and α-rhombohedral B.", "Our list of phases has no other structure of this formula, so none was compared.", "r²SCAN puts the magnetic metals Cr, Fe and Co too low in energy beside many of their compounds, so one that has been made can seem unstable, most of all where that element is among its competing phases. In our tests, the formation energies of CoSb, Co₂P, Zr₂Co, HfCo₂, FeGe, FeSi and Cr₃Si lay about 0.1 to 0.2 eV per atom above measured ones, but those of Pt's alloys with Cr or Fe (CrPt₃, FePt, FePt₃ and Fe₃Pt) lay about as far below.", "r²SCAN can give a metal moments that are too large, or that the real one lacks, and can choose the wrong order."], "values": {"formation_energy_eV_per_atom": -0.531, "energy_above_hull_meV_per_atom": 28, "cohesive_energy_eV_per_atom": 6.34, "band_gap_eV": 0.0, "states_at_fermi_level_per_eV_per_atom": 0.31, "unenhanced_sommerfeld_coefficient_mJ_per_K2_per_mol_of_atoms": 0.73, "density_g_per_cm3": 7.28, "volume_Å3_per_atom": 9.41, "magnetic_order": "ferromagnetic", "kind_of_order_is_decided_in_this_method": true, "net_moment_μB_per_formula_unit": 5.77, "dimensions_of_bonding": 3, "is_polar": false, "nearest_neighbours_Å": {"B–B": 1.76, "Fe–B": 2.05, "Nb–B": 2.38}, "neighbours": {"Nb1": "8 B (4 at 2.44 and 4 at 2.51 Å), 8 Fe at 2.74 to 2.98 Å and 2 Nb at 3.16 Å", "Nb2": "9 B at 2.38 to 2.58 Å, 6 Fe at 2.74 to 2.86 Å and 3 Nb (1 at 3.11 and 2 at 3.16 Å)", "Fe1": "10 B (4 at 2.17, 4 at 2.20 and 2 at 2.22 Å) and 5 Nb (2 at 2.82 and 3 at 2.86 Å)", "Fe2": "5 B (1 at 2.05 and 4 at 2.10 Å), 2 Fe at 2.43 Å and 5 Nb (4 at 2.74 and 1 at 2.79 Å)", "Fe3": "4 B (2 at 2.12, 1 at 2.13 and 1 at 2.18 Å), 3 Fe (2 at 2.42 and 1 at 2.43 Å) and 5 Nb (2 at 2.74, 2 at 2.77 and 1 at 2.98 Å) [FeB₄ tetrahedron, angles 97 to 118°]", "B1 and B3": "2 B at 1.78 to 1.81 Å (106 to 107° apart), 3 Fe at 2.05 to 2.22 Å and 4 Nb at 2.44 to 2.48 Å", "B2": "1 B at 1.76 Å, 5 Fe (2 at 2.10, 2 at 2.12 and 1 at 2.13 Å) and 3 Nb (2 at 2.51 and 1 at 2.58 Å)", "B4": "3 B (1 at 1.77 and 2 at 1.78 Å), 2 Fe at 2.17 Å and 4 Nb (2 at 2.38 and 2 at 2.40 Å)"}, "lowest_mixture_of_other_formulas": [{"formula": "Nb2B3", "space_group": "Cmcm", "share_of_atoms": 0.436, "formation_energy_eV_per_atom": -0.819, "structure_is_from": "the Materials Project"}, {"formula": "Fe2B", "space_group": "I4/mcm", "share_of_atoms": 0.429, "formation_energy_eV_per_atom": -0.243, "structure_is_from": "the Materials Project"}, {"formula": "Nb5B12", "space_group": "R-3m", "share_of_atoms": 0.135, "formation_energy_eV_per_atom": -0.719, "structure_is_from": "our own calculations"}], "energy_above_that_mixture_meV_per_atom": 28}, "structure": {"cell": {"a": 3.162, "b": 18.496, "c": 9.015}, "sites": [["Nb", "4c", 0, 0.1955, 0.25], ["Nb", "8f", 0, 0.0801, 0.5526], ["Fe", "4c", 0, 0.041, 0.25], ["Fe", "4c", 0, 0.3465, 0.25], ["Fe", "8f", 0, 0.2995, 0.5021], ["B", "4c", 0, 0.4571, 0.25], ["B", "8f", 0, 0.2107, 0.6525], ["B", "8f", 0, 0.3926, 0.6499], ["B", "8f", 0, 0.4848, 0.5931]], "relaxed_in": "r²SCAN", "before_relaxation": {"source": "a guess, made by putting other elements into another crystal's structure, and relaxing or resizing it with learned potentials", "space_group": "Cmcm", "cell": {"a": 3.181, "b": 18.445, "c": 8.994}, "sites": [["Nb", "4c", 0, 0.1958, 0.25], ["Nb", "8f", 0, 0.0811, 0.5519], ["Fe", "4c", 0, 0.04, 0.25], ["Fe", "4c", 0, 0.3458, 0.25], ["Fe", "8f", 0, 0.2995, 0.5022], ["B", "4c", 0, 0.4556, 0.25], ["B", "8f", 0, 0.2088, 0.6513], ["B", "8f", 0, 0.3918, 0.6497], ["B", "8f", 0, 0.4851, 0.5936]]}}, "notes_on_the_results": {"notes": ["The relaxed crystal is itself among the listed phases, one built by analogy with a form of Nb₃Co₄B₇."]}, "run_times": {"relaxation_and_ground_state": ["The learned potential PET-OMat, first guess at the structure, which DFT may not use (28 atoms): 8 s on 4 vCPUs (Intel Xeon).", "r²SCAN single point (28 atoms, 40 k-points, spin-polarised): 43 s on 4 vCPUs (AMD EPYC).", "r²SCAN single point, 42 runs: from 10 s (28 atoms, 144 k-points, light settings) to 5.0 min (112 atoms, 100 k-points, spin-polarised) on 16 vCPUs, summing to 40 min.", "r²SCAN relaxation, 5 runs (spin-polarised): from 44 s (28 atoms, 144 k-points, 7 steps) to 3.0 min (112 atoms, 32 k-points, 6 steps) on 16 vCPUs (AMD EPYC), summing to 8.6 min.", "r²SCAN single point (28 atoms, 144 k-points, spin-polarised, light settings): 82 s on 16 vCPUs (AMD EPYC).", "r²SCAN single point with band energies (28 atoms, 400 k-points, bands at 181 k-points, spin-polarised): 75 s on 16 vCPUs (AMD EPYC).", "Together these used 14 vCPU-hours."]}}